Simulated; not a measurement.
{"property": "adsorption energy", "adsorbate": "NH3", "adsorbate_name": "ammonia", "adsorbate_formula": "H3N", "surface": "bare Ru(0001)", "series": ["Adsorption of the hydrides of C, N, O and F on bare Ru(0001), changing the element", "Adsorption of the hydrides of group 15 on bare Ru(0001), changing the element", "Adsorption of ammonia and the methylamines on bare Ru(0001), changing the number of methyl groups", "Adsorption of ammonia and the primary amines, RNH2, on bare Ru(0001), changing the group R", "Adsorption of NHx on bare Ru(0001), changing the number of H", "Adsorption of NH3 on the close-packed faces of bare metals, changing the metal", "Adsorption of NH3 on the metals, nitrides and oxides that meet in selective deposition, changing the surface", "Adsorption of NH3 on Ru(0001), changing how the surface is ended"], "definition": "The energy of the slab with one adsorbate, less those of the relaxed clean slab and the free adsorbate, so that a negative one means binding. It has no zero-point, thermal or spin–orbit term.", "method": "Plane-wave PAW DFT, with a dipole correction and Gaussian smearing of 0.2 eV, extrapolated to none. r²SCAN+rVV10 relaxed the slabs at a cutoff of 570 eV with a shifted 2×2 mesh, and their energies are single points with a shifted 3×3 mesh. rev-vdW-DF2, vdW-DF2 and RPBE each relaxed the lowest structure and its references again, with no search of its own (so a looser form may be lower in it) and with the slab scaled to its own lattice, at 510 eV (570 for vdW-DF2). The free adsorbate is in a box, at Γ with 0.01 eV of smearing. The DFT code's cutoffs are the middle of a smooth edge, and its single points have its search for lower electronic states. The slab's runs have no spin.", "slab": "The slab was cut from the bulk crystal, with 4 atomic layers. The lowest 2 are held at the bulk's places. Its cell has 64 Ru, and one adsorbate on one side, which is 0.99 per nm².", "search": "The learned potential PET-MAD with D3 and another learned potential proposed poses from 208 starts and 56 further moves. DFT took a few steps in 3 trials, and went on to relax 2. The search was for the whole molecule, and didn't look for its reactions, whose products may lie much lower. Starts were put in contact, so a barrier may lie between the gas and a structure here.", "known_errors": "Against 16 measured energies of NH₃ and small organic molecules on Cu, Ag, Au and Pt, r²SCAN+rVV10 failed our check. It missed them by 0.22 eV on average (31% of their mean), always binding too strongly, and changes between like cases by 0.22 eV (42%). The other methods' errors in the energies were 11% in rev-vdW-DF2, 34% in vdW-DF2 and 55% in RPBE (4 cases). Against the RPA on its own structures, on Cu, Ru, Mo and TiN, r²SCAN+rVV10 bound molecules more strongly by 0.42 eV on average (44%, in 38 cases), and atoms and radicals by 0.45 eV (12%, in 17). rev-vdW-DF2 did so by 21% and 13%. In 70 random cases, two searches that were at least as thorough as this one differed by over 0.05 eV in five (by up to 1.2 eV, or about 50%), and in a sixth only one of them found a minimum with the molecule whole. So a lower structure is missed in a few per cent or more. In 25 cases, 1.3 to 2 times the area moved the energy by 0.02 eV on average (1%), and 0.19 at most. On ten metallic faces two more held layers moved CO's and O's energies by 0.06 eV on average (2%), and by 0.13 at most.", "adsorption_energy_eV": {"r²SCAN+rVV10": -1.3, "rev-vdW-DF2": -1.19, "vdW-DF2": -0.9, "RPBE": -0.68}, "agreement": "The 4 functionals agree on the sign. They span 0.62 eV, or 48% of r²SCAN+rVV10's value.", "log10_of_the_desorption_rate_per_s": {"about": "Only an estimate, which takes the binding energy for the barrier. Its prefactor of 1e15 per second is assumed, and could be off by two or three powers of ten. Each 0.1 eV of error in the energy is about another, and r²SCAN+rVV10 mostly binds too strongly, so the true rate is probably higher, and may lie outside the range. A reaction may come first.", "150 °C": {"r²SCAN+rVV10": 0, "range_over_the_functionals": [0, 7]}, "300 °C": {"r²SCAN+rVV10": 4, "range_over_the_functionals": [4, 9]}}, "in_r²SCAN+rVV10": {"geometry": {"about": "A bond here is a distance within 0.4 Å of the sum of two covalent radii, or 0.3 Å with H.", "binding": "Its N is bonded to 1 Ru of the surface.", "bonds_to_the_surface": {"adsorbate N (which had bonds to 3 H) to surface Ru": {"ang": [2.2], "bond_index_ICOBI": [0.35]}}, "height_of_its_lowest_N_over_the_outermost_Ru_ang": 2.25, "its_most_changed_bonds_free_and_adsorbed_ang": {"N–H": [[1.013, 1.016], [1.013, 1.016], [1.013, 1.016]]}, "angles_free_and_adsorbed_deg": {"at its bonded N": [[106.4, 106.5, 106.5], [108.5, 108.5, 108.5]]}, "largest_move_in_the_slab_but_for_H_ang": {"Ru": 0.06}, "shortest_distance_to_its_periodic_images_ang": 9.14}, "parts_of_the_energy_eV": {"straining_the_slab": 0.05, "straining_the_adsorbate": 0.01, "joining_the_two_in_those_shapes": -1.36}, "rVV10's_term_within_the_whole_eV": -0.2, "bader_charges_e": {"net_on_the_adsorbate's_atoms": 0.13, "at_its_closest_bonds_before_and_after": {"adsorbate N (which had bonds to 3 H)": [-1.05, -1.08], "surface Ru": [-0.06, 0.12]}}, "dipole_of_the_free_adsorbate_debye": 1.5, "work_function_clean_and_covered_eV": [5.15, 4.3], "d_band_centre_of_the_clean_site_from_the_fermi_level_eV": {"Ru": -1.59}, "vibrations": {"about": "Harmonic and unscaled. The slab is fixed. Modes against the surface are rough, and those under 100 cm⁻¹ aren't listed.", "free_per_cm": [3594, 3594, 3467, 1668, 1667, 1039], "adsorbed_per_cm": [3535, 3533, 3406, 1625, 1624, 1181, 593, 592, 352, 116, 115], "change_of_zero_point_energy_on_adsorption_eV": 0.11}, "structure": {"about": "In Å, from the slab's nearest atom, with z along the outward normal.", "cell_ang": [[10.788, 0.0, 0.0], [-5.394, 9.343, 0.0], [0.0, 0.0, 23.0]], "adsorbate": ["N 0.00 0.00 2.20", "H 0.82 -0.49 2.55", "H 0.01 0.95 2.55", "H -0.83 -0.47 2.55"], "nearest_atoms_of_the_slab": ["Ru 0.00 0.00 0.00", "Ru 1.36 -2.36 -0.07", "Ru -2.72 0.00 -0.07", "Ru 1.36 2.36 -0.07", "Ru 2.72 0.00 -0.07", "Ru -1.36 -2.36 -0.07", "Ru -1.36 2.36 -0.07", "Ru 4.04 -2.33 -0.05", "Ru -4.04 -2.33 -0.05", "Ru 0.00 4.66 -0.05"]}}, "as_the_other_functionals_relaxed_it": {"rev-vdW-DF2": {"lattice_longer_by_percent": 0.5, "bond_from_its_N_to_Ru_ang": 2.2}, "vdW-DF2": {"lattice_longer_by_percent": 3.6, "bond_from_its_N_to_Ru_ang": 2.29}, "RPBE": {"lattice_longer_by_percent": 1.4, "bond_from_its_N_to_Ru_ang": 2.25}}, "orbital_levels_from_the_vacuum_eV": {"about": "An empty level within 1.2 eV of the vacuum is left out.", "r²SCAN+rVV10": {"free_adsorbate": {"highest_filled": -6.49}}}, "runs_below": "They are those on the slab with its adsorbate, and any that ran out of memory. The references' had like inputs, and are left out with their warnings. The first steps were stopped after six on purpose, which the DFT code can call a failure.", "run_times": ["relaxations with a learned potential, and not DFT, 2 runs (68 atoms): 1 to 12 s each on one shared H100.", "anneals by molecular dynamics, and relaxations with a learned potential, and not DFT (68 atoms): 35 s on one shared H100.", "search for poses with the learned potential PET-MAD-S 1.6.0 and D3 (68 atoms): 580 s on 16 vCPUs (AMD EPYC).", "r²SCAN+rVV10 first steps from several poses in the DFT code (68 atoms): 441 s on 8 vCPUs (AMD EPYC).", "r²SCAN+rVV10 relaxation, 2 runs (68 atoms): 46 to 49 s each on 8 vCPUs (AMD EPYC).", "r²SCAN+rVV10 forces at displaced structures, for vibrations, in the DFT code (68 atoms): 896 s on 8 vCPUs (AMD EPYC).", "r²SCAN+rVV10 single point, 2 runs (68 atoms): 226 to 567 s each on 8 vCPUs (AMD EPYC).", "rev-vdW-DF2 relaxation (68 atoms): 96 s on 8 vCPUs (AMD EPYC).", "rev-vdW-DF2 single point (68 atoms): 60 s on 8 vCPUs (AMD EPYC).", "vdW-DF2 relaxation (68 atoms): 223 s on 8 vCPUs (AMD EPYC).", "vdW-DF2 single point (68 atoms): 81 s on 8 vCPUs (AMD EPYC).", "RPBE relaxation (68 atoms): 56 s on 8 vCPUs (AMD EPYC).", "RPBE single point (68 atoms): 57 s on 8 vCPUs (AMD EPYC)."]}